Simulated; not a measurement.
{"formula": "K3Na2SnAs3", "space_group": "Cmce", "property": "relaxed structure and formation energy", "method": {"name": "r²SCAN+rVV10", "program": "dft"}, "notes": ["A learned potential took the relaxation's first steps, and DFT finished it. No distortion of lower symmetry was looked for, except any that an order of spins or orbitals brings, so the crystal may be unstable against one.", "The values with spin–orbit coupling rest on a further run, with no atom moved. All the others leave it out.", "The hull is built from a list of measured and predicted phases of these elements, in the same method. Most of those were relaxed by a learned potential and then loosely by DFT, which in a few left the potential's cell as it was.", "A label such as K1 counts that element's sites, in the structure's order.", "Our list of phases has no other structure of this formula, so none was compared."], "caution": "Some of these results are doubtful; see the notes after them.", "values": {"formation_energy_eV_per_atom": -0.613, "energy_above_hull_meV_per_atom": 0, "cohesive_energy_eV_per_atom": 2.58, "band_gap_eV": 1.08, "gap_is_direct": true, "least_direct_gap_eV": 1.08, "density_g_per_cm3": 3.22, "volume_Å3_per_atom": 29.08, "magnetic_order": "none", "formation_energy_with_spin_orbit_eV_per_atom": -0.613, "band_gap_with_spin_orbit_eV": 1.04, "least_direct_gap_with_spin_orbit_eV": 1.04, "dimensions_of_bonding": 3, "is_polar": false, "nearest_neighbours_Å": {"Sn–As": 2.64, "Na–As": 2.94, "K–As": 3.35}, "neighbours": {"K1": "5 As at 3.42 to 3.79 Å, 2 Na at 3.56 Å and 2 Sn at 3.72 Å [1 more As at 4.20 Å]", "K2": "5 As at 3.35 to 3.68 Å, 3 Na (1 at 3.48, 1 at 3.55 and 1 at 3.69 Å) and 1 Sn at 3.60 Å [1 more As at 4.31 Å]", "Na1": "4 As (2 at 2.94 and 2 at 2.96 Å), 2 Na at 3.30 and 3.32 Å and 2 Sn at 3.38 Å [NaAs₄ tetrahedron, angles 99 to 117°]", "Na2": "4 As (2 at 2.94 and 2 at 3.02 Å), 3 Na (1 at 3.32 and 2 at 3.38 Å) and 1 Sn at 3.36 Å [NaAs₄ tetrahedron, angles 98 to 114°]", "Sn": "4 As (2 at 2.64 and 2 at 2.71 Å) and 3 Na (1 at 3.36 and 2 at 3.38 Å) [SnAs₄ tetrahedron, angles 96 to 115°]", "As1": "2 Sn at 2.71 Å, 2 Na at 2.96 Å and 5 K at 3.42 to 3.79 Å", "As2": "1 Sn at 2.64 Å, 3 Na (2 at 2.94 and 1 at 3.02 Å) and 5 K at 3.35 to 3.68 Å"}, "shortest_distances_of_other_pairs_Å": {"Sn–Sn": 3.62}, "lowest_mixture_of_other_formulas": [{"formula": "K5SnAs3", "space_group": "P2_1/c", "share_of_atoms": 0.6, "formation_energy_eV_per_atom": -0.589, "structure_is_from": "the Materials Project"}, {"formula": "Na5SnAs3", "space_group": "P2_1/c", "share_of_atoms": 0.4, "formation_energy_eV_per_atom": -0.55, "structure_is_from": "the Materials Project"}], "energy_above_that_mixture_meV_per_atom": -40}, "measured": ["Measured at an unlisted temperature: a = 20.435 Å, b = 6.820 Å and c = 15.351 Å (Eisenmann and Klein, Zeitschrift für Kristallographie 196, 213, 1991; COD 1008873). The relaxed volume is 2.1% smaller. In the measured cell, the relaxed fractional coordinates put every atom within 0.04 Å of its measured place.", "Measured: volume 29.71 Å³/atom (diffraction)."], "structure": {"cell": {"a": 20.29, "b": 6.748, "c": 15.292}, "sites": [["K", "8f", 0, 0.2362, 0.1781], ["K", "16g", 0.167, 0.2305, 0.8251], ["Na", "8d", 0.0814, 0, 0], ["Na", "8d", 0.2451, 0, 0], ["Sn", "8d", 0.4109, 0, 0], ["As", "8f", 0, 0.2069, 0.4045], ["As", "16g", 0.1594, 0.2237, 0.6062]], "relaxed_in": "r²SCAN+rVV10", "before_relaxation": {"source": "a measured one from the Crystallography Open Database", "space_group": "Cmce", "cell": {"a": 20.435, "b": 6.82, "c": 15.351}, "sites": [["K", "8f", 0, 0.2396, 0.1797], ["K", "16g", 0.166, 0.2307, 0.8242], ["Na", "8d", 0.0808, 0, 0], ["Na", "8d", 0.2446, 0, 0], ["Sn", "8d", 0.4117, 0, 0], ["As", "8f", 0, 0.2036, 0.4051], ["As", "16g", 0.1581, 0.2214, 0.6057]]}}, "notes_on_the_results": {"notes": ["Through its 4 As, Na1 shares edges with 2 Na and 2 Sn, and corners with 2 Na (Na–As–Na 112°) and 2 Sn. Through its 4 As, Na2 shares edges with 3 Na and 1 Sn, and corners with 2 Na (Na–As–Na 112°) and 2 Sn. Through its 4 As, Sn shares edges with 3 Na and 1 Sn, and corners with 4 Na. That count leaves out K.", "The formation energy is relative to bcc K, bcc Na, grey Sn and grey As.", "The relaxed crystal is itself among the listed phases, one from the Materials Project, and the Materials Project or the COD lists a sample in its space group.", "No moments survive from a start with parallel spins.", "The band gap is direct, at Γ. The valence bands are as high at the zone-boundary point k = (1, 0, 0), to within 0.01 eV. Here k is in the reciprocal axes of the conventional cell.", "At its size, the gap in r²SCAN+rVV10 is typically 20 to 40% too narrow, by our tests, and can be under half the real one."], "on_the_method": {"known_error": "On compounds with a large volume per atom in our tests, it missed measured formation enthalpies by 0.06 eV per atom and volumes by 1.7% on average. Its competing phases and elements may have used any of our builds. Put on one zero, their energies agreed within 0.13 meV per atom in nine of ten, but about one magnetic run in fifty ended in another state."}}, "run_times": {"relaxation_and_ground_state": ["The learned potential PET-MAD, first guess at the structure, which DFT may not use (36 atoms): 12 s on 4 vCPUs (AMD EPYC).", "r²SCAN+rVV10 single point, 2 runs (36 atoms): 14 s (48 k-points) and 24 s (12 k-points, spin-polarised) on 16 vCPUs.", "r²SCAN+rVV10 single point (36 atoms, 6 k-points): 25 s on 4 vCPUs (Intel Xeon).", "r²SCAN+rVV10 relaxation (36 atoms, 12 k-points, 5 steps): 11 s on 16 vCPUs (AMD EPYC).", "r²SCAN+rVV10 single point with band energies, 2 runs (36 atoms, 12 k-points): 8 s (bands at 8 k-points) and 18 s (bands at 17 k-points) on 16 vCPUs.", "r²SCAN+rVV10+SOC single point with band energies (36 atoms, 6 k-points, bands at 9 k-points): 49 s on 16 vCPUs (Intel Xeon).", "Together these used 36 vCPU-minutes."]}}